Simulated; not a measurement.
{"step": "SiH3N(CH3)2* → SiH2N(CH3)2* + H*", "covered_by": "Si*, 12 in the cell, or 8.9 a nm²", "face": "Mo₃Si(110)", "about": "Part of a network of reactions for the thermal atomic layer deposition of Mo3Si on itself. The slab was cut from the crystal at rev-vdW-DF2's lattice (a = 4.891 Å), and is 6.7 Å thick, with its lowest 44% of atoms held and Si outermost. In rev-vdW-DF2 it had the lowest surface energy of 15 endings of 5 low-index faces that aren't polar, each in its smallest cell, at chemical potentials midway between those of the film's equilibria with its two neighbouring solids. In rev-vdW-DF2's tests of this slab with Cl, CO and an adatom, a finer k-mesh than the energies' moved an energy of adsorption by up to 0.008 eV (0.5%), a wider cell (where the site was the same) by 0.005 eV (0.3%), and more held layers by 0.05 eV (3.1%), where the percentages are of those energies' mean size.", "method": "Plane-wave PAW DFT in our DFT code. rev-vdW-DF2 made the structures and vibrations, from starts that learned potentials proposed, and r²SCAN+rVV10, optB88-vdW and RPBE are single points on those structures. optB88-vdW is close kin to rev-vdW-DF2, so their agreement shows little. RPBE has no dispersion, so it binds large fragments too weakly, to the slab and to each other. A star marks what is adsorbed. Energies are electronic, with no zero-point energy unless they say so. PET-MAD ran with D3 dispersion. The slab is Mo48Si24, with its lowest 32 atoms held, in a cell of 1.35 nm² by 25 Å, with a dipole correction. Its k-mesh is 2×2 shifted for structures and 3×3 shifted for energies, which are extrapolated from a Gaussian smearing of 0.2 eV. Each energy had a search for lower electronic states. rev-vdW-DF2's also tested for a magnet, and the other methods have spin only where it found one. In a bond or a structure the slab's atoms are marked (s) and the layer's (l), and z is from the slab's highest atom under the layer alone. Atoms count as bonded within 1.22 times the sum of their covalent radii plus 0.1 Å, and hollows of different stacking aren't told apart. Wavenumbers are with the slab held still, so by the reduced mass the stretch of a bond to one of its atoms is too low, by up to about half where that atom is much the lighter. The layer is held still too, so the stretch of a heavy atom's bond to one of its light atoms can be several times too low. The layer serves as the surface. Its atoms stay near their places in the lowest arrangement found in which all touch the slab, and none of the slab's moves by over about 1.8 Å. Each energy is taken against that layer alone. Whatever the equation names is added to the whole layer. Whether such a layer would form, or last at a process's temperature, isn't tested here. Each reactant and product is at its lowest found, in a cell of its own with the whole layer. But SiH3N(CH3)2* was sought by landing the free molecule, so a lower form may lie behind a barrier. A path may pass through such a form, and the values still count from the given one.", "the_layer_alone_in_rev-vdW-DF2": {"copies_by_their_bonds": {"Si to 3 Mo and 2 Si": 6, "Si to 2 Mo and 2 Si": 4, "Si to 3 Mo and 1 Si": 2}, "contacts_of_bonding_length_between_copies": {"Si–Si": 9}}, "search": "The learned potential PET-MAD began 18 scans and 40 guesses with the bonds half made, and refined the lowest. DFT tried 3 of its lowest paths, and a lower one may exist. Moves between sites are taken to be faster than the step.", "known_errors": ["Against 15 barriers of small molecules on Ru, Rh, Ir and NiAl, derived from measurements (three are those of functionals that match molecular beams, one of them RPBE), the mean absolute error was 0.41 eV (46% of the mean size) in rev-vdW-DF2, 0.50 (55%) in r²SCAN+rVV10, 0.35 (39%) in optB88-vdW and 0.16 (18%) in RPBE. On average rev-vdW-DF2 put the 7 from the gas 0.56 eV (77%) too low, the 5 splittings on the surface 0.29 eV (31%) too low and the 3 recombinations 0.28 eV (22%) too high. In rev-vdW-DF2, 29 differences between them of over 0.2 eV (0.87 on average) were 58% off, and 86% had the right sign. So rev-vdW-DF2 missed our pass mark (0.2 eV and 25%, with differences under 50% off and 85% right in sign). RPBE met it. Trends between faces are barely tested. No measured case had a halogen, a precursor or a large ligand, or was on Mo or a silicide.", "That check is of clean faces. Among spectators only two values were checked, water's binding among O on Ru and CO's barrier to burning among O on Rh (with 0.44 of a layer, against the measured 0.5), and the mean absolute error was 0.18 eV (20% of the mean size) in rev-vdW-DF2, 0.33 (37%) in r²SCAN+rVV10, 0.18 (21%) in optB88-vdW and 0.27 (30%) in RPBE. These are too few for a pass.", "A lower arrangement may exist. A fragment that is no step's reactant has seldom had such a start.", "Of 161 random states and tops on covered faces, a search twice as long from another seed found one lower by over 0.1 eV for 29 (18%), by 1.12 eV at most, and only a higher one for 25. It found one for 1 of the 2 that had none.", "In 14 random cases with no spin in the narrower cells, VASP's r²SCAN+rVV10 gave the saddles' heights over their two ends within 0.008 eV of this program's on average (1.0% of their mean size), and 0.04 eV at worst."], "outcome": "The top is a saddle that was converged on DFT's forces, with a negative curvature along its mode. DFT relaxations from its two sides gave the structures before and after it. Those could stop at 0.05 eV/Å, so either may be a shelf and no true minimum.", "top_above_the_reactants_eV": {"covered": {"rev-vdW-DF2": 0.49, "r²SCAN+rVV10": 0.42, "optB88-vdW": 0.53, "RPBE": 0.34, "range": "0.19 eV, 43% of their mean size (0.11 eV without RPBE)"}, "clean": {"rev-vdW-DF2": 0.13, "r²SCAN+rVV10": 0.16, "optB88-vdW": 0.13, "RPBE": 0.13}}, "top_above_the_free_molecule_eV": {"covered": {"rev-vdW-DF2": -0.45, "r²SCAN+rVV10": -0.73, "optB88-vdW": -0.39, "RPBE": 0.56, "range": "1.29 eV, 242% of their mean size (0.34 eV without RPBE)", "signs": "differ, but only by RPBE's"}, "clean": {"rev-vdW-DF2": -2.13, "r²SCAN+rVV10": -2.3, "optB88-vdW": -1.96, "RPBE": -0.97}}, "rise_of_the_top_from_the_clean_face_eV": {"rev-vdW-DF2": 1.68, "r²SCAN+rVV10": 1.57, "optB88-vdW": 1.57, "RPBE": 1.53, "range": "0.15 eV, 9% of their mean size (0.11 eV without RPBE)", "signs": "agree"}, "rates": {"about": "By transition-state theory, at kT/h over the highest in free energy of the top and the two sides, with no tunnelling, diffusion or count of equivalent paths. Where two fragments meet, a constant is per site, and is to be multiplied by both coverages. The adsorbate's atoms vibrate harmonically on a rigid slab, with imaginary modes and those under 50 cm⁻¹ raised to that, which understates the entropy of what is loosely bound. They leave out the layer's own vibrations and the entropy of its arrangements. The products apart have no energy here, so no rise to them is counted.", "°C": [200, 300, 400], "forward": {"rev-vdW-DF2_zero_point_change_to_the_top_eV": -0.08, "rev-vdW-DF2_prefactor_over_the_top_at_300_°C_per_s": "1.2e+12", "log10_rate_constant_per_s": {"rev-vdW-DF2": [7.8, 8.5, 9.1], "r²SCAN+rVV10": [8.5, 9.1, 9.6], "optB88-vdW": [7.3, 8.1, 8.7], "RPBE": [9.4, 9.8, 10.2], "range": [2.1, 1.7, 1.5], "range_without_RPBE": [1.2, 1.0, 0.9]}}, "from_the_gas": {"about": "Of an ideal gas that is trapped at every collision, and then either leaves or takes this step, on 15 sites a nm².", "collisions_per_site_and_s_at_10_Pa": [9300.0, 8500.0, 7800.0], "log10_chance_per_collision": {"rev-vdW-DF2": [-1.5, -2.2, -2.7], "r²SCAN+rVV10": [0.0, -0.2, -0.7], "optB88-vdW": [-2.1, -2.7, -3.2], "RPBE": [-12.2, -11.1, -10.3], "range": [12.2, 10.9, 9.6], "range_without_RPBE": [2.1, 2.5, 2.5]}}}, "in_rev-vdW-DF2": {"apart": {"SiH3N(CH3)2*": "N to 1 Si", "H*": "H to 1 Si"}, "along_the_path": {"before": {"eV_against_the_top_on_the_structures_mesh": -0.43, "parting_Si10–H13_Å": 1.48, "bonded": "N to 1 Si"}, "top": {"eV_against_the_top_on_the_structures_mesh": 0.0, "parting_Si10–H13_Å": 1.76, "bonded": "N to 1 Si; Si to 2 Si; H to 1 Si"}, "after": {"eV_against_the_top_on_the_structures_mesh": -0.22, "parting_Si10–H13_Å": 3.2, "bonded": "N to 1 Si; Si to 2 Si; H to 1 Si"}}, "at_the_top": {"bonds_to_the_slab_Å": {"N5–Si(l)": [1.93], "Si10–Si(l)": [2.49, 2.93], "H13–Si(l)": [1.73]}, "own_bonds_Å": {"C1–N5": 1.5, "N5–C6": 1.5, "N5–Si10": 1.9, "Si10–H11": 1.51, "Si10–H12": 1.51, "Si10–H13": 1.76}, "bader_charge_e": -0.46, "bader_charges_e": {"C1": 0.27, "N5": -1.51, "C6": 0.27, "Si10": 2.1}, "work_function_eV": {"the_layer_alone": 4.97, "with_it": 4.09}, "wavenumbers_cm-1": "113i 86 101 187 216 221 255 279 311 328 382 461 505 545 622 723 815 870 963 988 1080 1096 1151 1194 1203 1387 1413 1421 1429 1441 1446 2012 2038 2931 2938 3006 3015 3031 3036", "structure_Å": "C1 0.00 0.00 3.88; H2 -0.14 1.05 3.58; H3 -0.11 -0.09 4.97; H4 1.00 -0.33 3.57; N5 -1.03 -0.86 3.20; C6 -0.77 -2.29 3.56; H7 0.20 -2.60 3.14; H8 -0.75 -2.39 4.65; H9 -1.56 -2.93 3.15; Si10 -2.79 -0.28 3.58; H11 -3.27 -1.22 4.66; H12 -2.53 0.95 4.41; H13 -3.44 -1.46 2.44; Si(l) -0.94 -0.46 1.32; Si(l) -2.92 0.94 1.41; Si(l) -3.71 -2.28 0.94"}}, "notes": ["SiH3N(CH3)2* is bound differently on the clean face (N to 1 Si; Si to 2 Mo and 2 Si; H to 1 Mo (×2)), so the two faces' values are of unlike states.", "SiH3N(CH3)2* is taken as it lands from the gas, with no full bond from its Si to the slab. A form with one may be much lower, and may be the one in which it lands on another face.", "Where a top lies below the reactants or the products, the barrier is only the rise to the higher of those.", "In RPBE the reactant lies above the free molecule at this structure, so barriers and rates from that state mean little there."], "run_times": ["a search for a fragment's layers with the learned potential PET-MAD (104 atoms): 2,033 s on 16 vCPUs (AMD EPYC).", "anneals by molecular dynamics, and relaxations with a learned potential, and not DFT (84 atoms): 94 s on one shared H100.", "relaxations with a learned potential, and not DFT (84 atoms): 1 s on one shared H100.", "rev-vdW-DF2 relaxation of a slab in our DFT code, 5 runs (84 atoms): 54 to 101 s each on 16 vCPUs (AMD EPYC, Intel Xeon).", "rev-vdW-DF2 single point on a slab in our DFT code, with a search for lower electronic states, 4 runs (84 to 97 atoms): 22 to 727 s each on 16 vCPUs (AMD EPYC, Intel Xeon).", "a search for a fragment's poses with the learned potential PET-MAD (97 atoms): 1,008 s on 16 vCPUs (Intel Xeon).", "a search for a step's saddles with the learned potential PET-MAD (97 atoms): 1,591 s on 16 vCPUs (AMD EPYC).", "rev-vdW-DF2 search for a saddle and its ends in our DFT code, with the learned potential PET-MAD choosing the steps (97 atoms): 1,715 s on 16 vCPUs (Intel Xeon).", "r²SCAN+rVV10 single point on a slab in our DFT code, with a search for lower electronic states, 2 runs (84 to 97 atoms): 233 to 266 s each on 16 vCPUs (AMD EPYC, Intel Xeon).", "optB88-vdW single point on a slab in our DFT code, with a search for lower electronic states, 2 runs (84 to 97 atoms): 70 to 85 s each on 16 vCPUs (Intel Xeon).", "RPBE single point on a slab in our DFT code, with a search for lower electronic states, 2 runs (84 to 97 atoms): 61 to 92 s each on 16 vCPUs (Intel Xeon).", "rev-vdW-DF2 force constants of an adsorbate by finite differences in our DFT code, 3 runs (97 atoms): 359 to 578 s each on 16 vCPUs (AMD EPYC, Intel Xeon)."]}